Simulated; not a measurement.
{"formula": "YTaAl", "space_group": "P4/nmm", "property": "orbital make-up of the electronic states", "method": {"name": "r²SCAN, with Löwdin's projections of the states", "program": "our DFT code", "known_error": "In our tests on 61 crystals, our DFT code and VASP agreed within 0.05 eV on a centre and 1 point on a share nine times in ten, but another choice of orbitals often changes a share by 10 to 60% of itself, and typically moves a centre by 0.1 eV, or by 0.3 for an early metal's d and 0.7 for a metal's p."}, "notes": ["Our DFT code projects the states on free atoms' orbitals, made orthogonal by Löwdin's method, and our own script averages over energy, so counts and shares are approximate.", "A shell's centre is the mean energy of the middle 80% of its filled states, over all its element's atoms, and its marks are the means around their 10% and 90% points. Its count includes its share of the bonds, so a formally empty shell has one too.", "Energies are from the Fermi level, and states are counted down to −17 eV. A shell may have gaps between its marks, so its centre is a mean and needn't be a level. Weight in a distant band can pull a mark far out, and the centre too.", "Densities of states are of both spins, and are converged to about 5%, except beside narrow peaks and in dips. Those at the Fermi level are averaged over about 0.1 eV, so beside a steep edge they take in its tail.", "The rest of the states lies in shells that aren't named, such as most elements' outer s, or in no orbital, as between the atoms. Most metals' empty p shells aren't projected on, so their neighbours' counts and shares take in part of that weight.", "The d shell of Y is wide enough to take in part of the neighbours' states, so its weight in the filled states and at the Fermi level can be too high.", "These states are calculated without spin–orbit coupling, which would split Ta 5d."], "values": {"filled_shells": {"Y 4d": {"electrons_per_atom": 2.0, "centre_eV": -1.5, "lower_mark_eV": -4.5, "upper_mark_eV": -0.3}, "Ta 5d": {"electrons_per_atom": 4.0, "centre_eV": -1.55, "lower_mark_eV": -3.9, "upper_mark_eV": -0.4}, "Al 3p": {"electrons_per_atom": 2.5, "centre_eV": -1.79, "lower_mark_eV": -4.0, "upper_mark_eV": -0.5}}, "states_at_the_fermi_level_per_eV_per_atom": 0.49, "mean_states_per_eV_per_atom_in_ranges_from_the_fermi_level": {"−1.5 to 0 eV": 1.1, "−0.3 to 0 eV": 0.66, "0 to 0.3 eV": 0.81, "0 to 1.5 eV": 0.62}, "shares_at_the_fermi_level_percent": {"Ta 5d": 43, "Y 4d": 37, "Al 3p": 15, "the rest": 5}, "states_at_the_fermi_level_per_eV_per_atom_of_its_element": {"Y 4d": 0.54, "Ta 5d": 0.62, "Al 3p": 0.22}}, "structure": {"origin_choice": 2, "cell": {"a": 4.094, "c": 8.1}, "sites": [["Y", "2c", 0.25, 0.25, 0.3392], ["Ta", "2a", 0.75, 0.25, 0], ["Al", "2c", 0.25, 0.25, 0.7617]], "relaxed_in": "r²SCAN", "starting_structure": "a calculated one from the Alexandria database"}, "ground_state": {"method": "r²SCAN", "program": "our DFT code", "energy_above_hull_meV_per_atom": 88, "magnetic_order": "none"}, "notes_on_the_results": {"notes": ["Within 1.5 eV of the Fermi level the density of states, per eV and atom and averaged over about 0.1 eV, is highest (2.01) at −0.80 eV. It stays above half of that from −1.23 to −0.48 eV. Within 1.5 eV of the Fermi level it is lowest (0.39) at +1.30 eV."]}, "run_times": {"this_property": ["Our DFT code, r²SCAN single point with density of states (6 atoms, 405 k-points, 2,048-point k-mesh for the density of states): 24 s on 4 vCPUs (AMD EPYC)."]}}